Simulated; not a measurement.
{"formula": "C20H22O6", "space_group": "C2", "property": "orbital make-up of the electronic states", "method": {"name": "r²SCAN+rVV10, with Löwdin's projections of the states", "program": "our DFT code", "known_error": "In our tests on 61 crystals, our DFT code and VASP agreed within 0.05 eV on a centre and 1 point on a share nine times in ten, but another choice of orbitals often changes a share by 10 to 60% of itself, and typically moves a centre by 0.1 eV, or by 0.3 for an early metal's d and 0.7 for a metal's p."}, "notes": ["Our DFT code projects the states on free atoms' orbitals, made orthogonal by Löwdin's method, and our own script averages over energy, so counts and shares are approximate.", "A shell's centre is the mean energy of the middle 80% of its filled states, over all its element's atoms, and its marks are the means around their 10% and 90% points. Its count includes its share of the bonds, so a formally empty shell has one too.", "What a shell has below the lowest energy that is counted, as in the 2s bands of N, O and F, is left out, so its count can be short.", "Energies are from the valence-band top, and states are counted down to −12 eV. A shell may have gaps between its marks, so its centre is a mean and needn't be a level. Weight in a distant band can pull a mark far out, and the centre too.", "The shares of the highest filled and the lowest empty state are means over any states that are degenerate with them. Those within 0.3 eV can differ, since a flatter band nearby can outweigh that state.", "The rest of the states lies in shells that aren't named, such as most elements' outer s, or in no orbital, as between the atoms.", "The remaining notes are on the crystal's structure and ground state.", "In a crystal of molecules, the gap in r²SCAN+rVV10 was typically 35 to 45% narrower than by G₀W₀ in our tests."], "values": {"filled_shells": {"C 2p": {"electrons_per_atom": 2.8, "centre_eV": -4.54, "lower_mark_eV": -9.0, "upper_mark_eV": -0.6}, "H 1s": {"electrons_per_atom": 0.7, "centre_eV": -5.15, "lower_mark_eV": -9.7, "upper_mark_eV": -1.8}, "O 2p": {"electrons_per_atom": 4.6, "centre_eV": -3.62, "lower_mark_eV": -8.4, "upper_mark_eV": -0.5}}, "shares_within_0.3_eV_of_the_valence_band_top_percent": {"O 2p": 52, "C 2p": 42, "H 1s": 4, "the rest": 2}, "shares_within_0.3_eV_of_the_conduction_band_bottom_percent": {"C 2p": 88, "H 1s": 2, "O 2p": 1, "the rest": 8}, "shares_of_the_highest_filled_state_percent": {"O 2p": 52, "C 2p": 41, "H 1s": 5, "the rest": 2}, "shares_of_the_lowest_empty_state_percent": {"C 2p": 89, "H 1s": 2, "O 2p": 1, "the rest": 9}}, "structure": {"cell": {"a": 17.05, "b": 4.805, "c": 9.806, "beta": 93.78}, "sites": [["C", "4c", 0.0062, 0, 0.4243], ["C", "4c", 0.058, 0.0857, 0.8116], ["C", "4c", 0.0636, 0.268, 0.2581], ["C", "4c", 0.0713, 0.9972, 0.6651], ["C", "4c", 0.1222, 0.4942, 0.2365], ["C", "4c", 0.1348, 0.5839, 0.1044], ["C", "4c", 0.1668, 0.6061, 0.3474], ["C", "4c", 0.1923, 0.7825, 0.0842], ["C", "4c", 0.2236, 0.8061, 0.3267], ["C", "4c", 0.237, 0.893, 0.1951], ["H", "4c", 0.0298, 0.9146, 0.8647], ["H", "4c", 0.0397, 0.8124, 0.4016], ["H", "4c", 0.0696, 0.601, 0.7065], ["H", "4c", 0.0847, 0.069, 0.2183], ["H", "4c", 0.1139, 0.1351, 0.8667], ["H", "4c", 0.0989, 0.5006, 0.0184], ["H", "4c", 0.1131, 0.1388, 0.6216], ["H", "4c", 0.1548, 0.5425, 0.4497], ["H", "4c", 0.2025, 0.8528, -0.0181], ["H", "4c", 0.2185, 0.5494, 0.8191], ["H", "4c", 0.2431, 0.3966, 0.5865], ["O", "4c", 0.0096, 0.3289, 0.8151], ["O", "4c", 0.052, 0.2411, 0.3971], ["O", "4c", 0.1061, 0.7291, 0.6666]], "relaxed_in": "r²SCAN+rVV10", "starting_structure": "a measured one from the Crystallography Open Database"}, "ground_state": {"method": "r²SCAN+rVV10", "program": "our DFT code", "energy_above_hull_meV_per_atom": 214, "magnetic_order": "none"}, "notes_on_the_results": {"notes": ["The remaining notes are on the crystal's structure and ground state.", "Its volume ends 6% smaller than in the measured structure from which it began. The calculation leaves out thermal and zero-point expansion."]}, "run_times": {"this_property": ["Our DFT code, r²SCAN+rVV10 single point with density of states (48 atoms, 108 k-points, 864-point k-mesh for the density of states): 2.3 min on 16 vCPUs (AMD EPYC)."]}}